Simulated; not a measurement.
{"formula": "K3Ti2NbO8", "space_group": "P-3m1", "property": "effective masses", "method": {"name": "r²SCAN without spin–orbit coupling or phonons, as the bare bands' conductivity masses, averaged over each edge's carriers at 300 K", "program": "The DFT code and BoltzTraP2 26.3.1", "known_error": "In our tests against HSE06 with spin–orbit coupling, r²SCAN's mean masses were 8% off for the electrons of 12 semiconductors and 13% off for the holes of nine, which were mostly too light."}, "notes": ["A carrier's mass is the harmonic mean over directions.", "The distance to the next band is the least at one k-point, among the states within 0.1 eV of the edge.", "The remaining notes are on the crystal's structure and ground state.", "In a wide-gap oxide of Ti, V, Nb, Ta, Mo or W, the gap in r²SCAN is typically 0 to 15% below the measured edge of absorption, by our tests."], "structure": {"cell": {"a": 5.798, "c": 7.435}, "sites": [["K", "1a", 0, 0, 0], ["K", "2d", "1/3", "2/3", 0.3159], ["Ti", "2d", "1/3", "2/3", 0.7502], ["Nb", "1b", 0, 0, 0.5], ["O", "2d", "1/3", "2/3", 0.9776], ["O", "6i", 0.1609, 0.8391, 0.6562]], "relaxed_in": "r²SCAN", "starting_structure": "a calculated one from the Alexandria database"}, "values": {"electron_mass_mₑ": 1.5, "electron_masses_by_direction_mₑ": {"in the ab plane": 1.2, "along c": 3.7}, "electron_density_of_states_mass_mₑ": 2.4, "effective_density_of_conduction_states_at_300_K_per_cm3": 9.6e+19, "conduction_bottom_at": "Γ", "distance_to_the_next_conduction_band_eV": 0.0, "hole_mass_mₑ": 2.4, "hole_masses_by_direction_mₑ": {"in the ab plane": 2.3, "along c": 2.6}, "hole_density_of_states_mass_mₑ": 6.5, "effective_density_of_valence_states_at_300_K_per_cm3": 4.2e+20, "valence_top_at": "M", "distance_to_the_next_valence_band_eV": 0.11}, "ground_state": {"method": "r²SCAN", "program": "dft", "energy_above_hull_meV_per_atom": 57, "magnetic_order": "none"}, "notes_on_the_results": {"notes": ["Two bands meet at the conduction bottom, to within 5 meV."]}, "run_times": {"this_property": ["r²SCAN single point with band energies, 2 runs (14 atoms, 48 k-points): 9 s (bands at 1 k-point) and 18 s (bands at 38 k-points) on 4 vCPUs (Intel Xeon).", "r²SCAN single point with band energies, 4 runs (14 atoms, 48 k-points): from 8 s (bands at 258 k-points) to 10 s (bands at 233 k-points) on 16 vCPUs (Intel Xeon), summing to 35 s.", "BoltzTraP2, band interpolation and Boltzmann transport (14 atoms, 7 bands, 489 irreducible k-points): 5 s on 4 vCPUs (AMD EPYC).", "Together these used 11 vCPU-minutes."]}}